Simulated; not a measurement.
{"formula": "Ge", "space_group": "P6_3/mmc", "property": "Seebeck coefficient against doping and temperature", "of": {"carriers": "electrons"}, "method": {"name": "Boltzmann equation at a constant relaxation time, on HSE06's bands with spin–orbit coupling", "program": "The DFT code and BoltzTraP2 26.3.1", "known_error": "In our tests on five undoped semimetals at 300 K, it had the wrong sign in two, and missed the measured coefficients by 8 to 79 μV/K, while it gave another, Fe₂VAl, a false gap of about 1 eV. In later tests with the DFT code on ScAs and WSi₂, whose bands overlap by over 1 eV, it had the right signs, and missed their small coefficients by up to 7 μV/K. In our tests on 16 doped crystals with gaps under 1 eV in r²SCAN, it missed 66 measured coefficients by 20 μV/K in the median, and nine in ten by under 70. Our tests had bands that were fitted to HSE06's levels at fewer k-points."}, "notes": ["The undoped values hang on the gap, and the coefficient above all on the assumption that electrons and holes have the same relaxation time. At 300 K they hold only for a perfect crystal, since a real one's defects can outnumber so few carriers.", "Each mass is that of one parabolic band with as many electrons and the same conductivity or Seebeck coefficient. Those are of the electrons alone, and count the undoped crystal's own among them.", "The values without an axis are for grains of all orientations side by side.", "While one sign of carrier conducts, the coefficient depends on how the relaxation time changes with energy, and not on its length. The second set of values has scattering in proportion to the density of states, which in doped crystals missed measurements by more, nearly always falling short, and sometimes had the wrong sign.", "Doping only moves the Fermi level in the static crystal's bands, which is crude at 10²¹ per cm³. Phonon drag and polarons are left out, and whether the crystal can be so doped or so heated isn't calculated."], "caution": "Some of these results are doubtful; see the notes after them.", "values": {"net_doping_per_cm3": [1e+18, 1e+19, 1e+20, 1e+21], "seebeck_coefficient_microvolt_per_K": {"300 K": [-276, -109, -96, -38], "600 K": [-333, -228, -162, -78], "900 K": [-233, -321, -224, -112]}, "seebeck_coefficient_with_scattering_by_density_of_states_microvolt_per_K": {"300 K": [-232, -73, 54, -2], "600 K": [-270, -132, 8, -13], "900 K": [-177, -175, -39, -17]}, "seebeck_coefficient_by_axis_microvolt_per_K": {"a": {"300 K": [-275, -108, -71, -43], "600 K": [-327, -210, -137, -86], "900 K": [-226, -296, -204, -121]}, "c": {"300 K": [-286, -135, null, -29], "600 K": [null, null, null, -61], "900 K": [null, null, null, -92]}}, "conductivity_over_relaxation_time_1e18_per_ohm_m_s": {"300 K": [0.24, 2.3, 18, 120], "600 K": [0.27, 2.1, 17, 120], "900 K": [0.84, 2.0, 15, 120]}, "conductivity_over_relaxation_time_by_axis_1e18_per_ohm_m_s": {"a": {"300 K": [0.35, 3.3, 21, 120], "600 K": [0.38, 2.9, 19, 120], "900 K": [1.0, 2.4, 17, 120]}, "c": {"300 K": [0.028, 0.29, null, 140], "600 K": [null, null, null, 120], "900 K": [null, null, null, 110]}}, "undoped_seebeck_coefficient_microvolt_per_K": {"300 K": -197, "600 K": -194, "900 K": -193}, "undoped_seebeck_coefficient_with_scattering_by_density_of_states_microvolt_per_K": {"300 K": -174, "600 K": -215, "900 K": -162}, "undoped_seebeck_coefficient_by_axis_microvolt_per_K": {"a": {"300 K": -229, "600 K": -214, "900 K": -191}, "c": {"300 K": 228, "600 K": null, "900 K": null}}, "undoped_conductivity_over_relaxation_time_1e18_per_ohm_m_s": {"300 K": 0.0029, "600 K": 0.14, "900 K": 0.77}, "undoped_conductivity_over_relaxation_time_by_axis_1e18_per_ohm_m_s": {"a": {"300 K": 0.004, "600 K": 0.19, "900 K": 0.94}, "c": {"300 K": 0.00059, "600 K": 0.047, "900 K": null}}, "undoped_carriers_of_each_sign_per_cm3": {"300 K": 7500000000000000.0, "600 K": 4.7e+17, "900 K": 3.1e+18}, "fermi_level_above_the_conduction_band_bottom_eV": {"300 K": [-0.01, 0.08, 0.28, 0.5], "600 K": [-0.08, 0.05, 0.24, 0.48], "900 K": [-0.12, -0.03, 0.18, 0.46]}, "conductivity_mass_in_electron_masses": {"300 K": [0.12, 0.12, 0.16, 0.23], "600 K": [0.13, 0.13, 0.17, 0.23], "900 K": [0.16, 0.16, 0.18, 0.24]}, "seebeck_mass_in_electron_masses": {"300 K": [0.18, 0.18, 0.74, 1.3], "600 K": [0.25, 0.29, 0.74, 1.3], "900 K": [0.49, 0.52, 0.84, 1.4]}, "highest_power_factor_over_relaxation_time_1e10_W_per_m_K2_s": {"300 K": null, "600 K": 73, "900 K": 140}, "doping_at_that_power_factor_per_cm3": {"300 K": null, "600 K": 6e+20, "900 K": 1e+21}, "seebeck_coefficient_at_that_power_factor_microvolt_per_K": {"300 K": null, "600 K": -97, "900 K": -112}, "with_a_coefficient_of_at_least_100_microvolt_per_K": {"highest_power_factor_over_relaxation_time_1e10_W_per_m_K2_s": {"300 K": 2.8, "600 K": 73}, "doping_at_that_power_factor_per_cm3": {"300 K": 7e+18, "600 K": 5e+20}, "seebeck_coefficient_at_that_power_factor_microvolt_per_K": {"300 K": -127, "600 K": -100}}, "gap_of_these_bands_eV": 0.29}, "structure": {"cell": {"a": 3.996, "c": 6.603}, "sites": [["Ge", "4f", "1/3", "2/3", 0.063]], "relaxed_in": "r²SCAN", "starting_structure": "a calculated one from the Materials Project"}, "ground_state": {"method": "r²SCAN", "program": "dft", "energy_above_hull_meV_per_atom": 16, "magnetic_order": "none"}, "notes_on_the_results": {"notes": ["HSE06's levels were calculated at every k-point. A rough fit to them, from r²SCAN's bands, served only to choose the first of those k-points.", "The bands have a gap of 0.29 eV, against next to no gap or overlap in r²SCAN with spin–orbit coupling.", "Within 0.3 eV of their bottom, the conduction bands have minima at Γ (one valley), at a point near k = (0.5, 0, 0.38) (6 valleys, 0.27 eV higher) and at Γ (one valley, 0.28 eV higher). Here k is in the reciprocal axes of the conventional cell. Valleys with a barrier of under 15 meV between them count as one. Where two bands cross, the interpolation can make the crossing look like a valley.", "The sums count the calculated bands' states within 1.2 eV of the band edges, with BoltzTraP2's limit on the Fermi function's argument (fd._FD_XMAX) set to 60. For the second set, our script finds the mean squared velocity at each energy in bins of 0.005 meV, on up to eight randomly shifted k-meshes.", "BoltzTraP2 interpolated the bands from 159 k-points that symmetry leaves distinct, and misses further points near the edges by about 3 meV. As a check, the sums were repeated with those further points in the interpolation, and on a coarser mesh of the interpolated bands, each time with other random shifts. That changes the given tables of Seebeck coefficients and conductivities by 9% or less, with a coefficient's size taken as at least 86 μV/K and at most 500. Any that it changes by over 10%, or doesn't give, is null, as is an axis's coefficient wherever its conductivity is. So is any mass or power factor that rests on one, or itself changes by over 10%, or whose best doping isn't settled.", "The undoped crystal's own electrons and holes change the coefficient by 10 μV/K or more up to 10¹⁸ per cm³ at 600 K and up to 10¹⁹ at 900 K, and the second set's often at heavier doping and lower temperature too. Those values hang on the gap, and on giving electrons and holes the same relaxation time.", "The highest power factor is sought among the dopings of 10¹⁷ to 10²¹ per cm³ that give the coefficient the carriers' own sign, and leave the Fermi level within 0.5 eV of the gap. At 900 K it is still rising at one of those limits. At 600 K its coefficient is under 100 μV/K in size, so the carriers' own conduction of heat would leave a poor thermoelectric.", "The remaining notes are on the crystal's structure and ground state.", "Another structure of this formula, a measured one (COD 9011999) in space group Fd-3m, lies 15 meV per atom below the crystal.", "In r²SCAN, a gap as narrow as this crystal's is often half the real one, or less."]}, "run_times": {"this_property": ["r²SCAN+SOC single point with band energies, 2 runs (4 atoms, 847 k-points): 8 s (bands at 56 k-points) and 8 s (bands at 101 k-points) on 16 vCPUs (AMD EPYC).", "r²SCAN+SOC single point with band energies, 4 runs (4 atoms, 847 k-points): from 11 s (bands at 10 k-points) to 14 s (bands at 18 k-points) on 4 vCPUs (AMD EPYC), summing to 51 s.", "Gaussian-process model of a hybrid's correction to the bands, 4 runs: 1 s each on 4 vCPUs (AMD EPYC), summing to 4 s.", "HSE06+SOC single point with band energies, 5 runs (4 atoms, 108 k-points, light settings): from 33 s (bands at 15 k-points) to 2.2 min (bands at 98 k-points) on 16 vCPUs, summing to 6.6 min.", "BoltzTraP2, band interpolation and Boltzmann transport, 3 runs (4 atoms, 5 bands): from 28 s to 48 s (both of those: 159 irreducible k-points) on 4 vCPUs (Intel Xeon), summing to 1.9 min.", "BoltzTraP2, band interpolation and search for valleys (4 atoms, 5 bands, 159 irreducible k-points): 22 s on 4 vCPUs (Intel Xeon).", "Together these used 2.0 vCPU-hours."]}}